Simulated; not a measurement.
{"formula": "K3Nb3O6(BO3)2", "space_group": "P31m", "property": "effective masses", "method": {"name": "r²SCAN without spin–orbit coupling or phonons, as the bare bands' conductivity masses, averaged over each edge's carriers at 300 K", "program": "The DFT code and BoltzTraP2 26.3.1", "known_error": "We have no test on bands as narrow as its holes', whose masses depend strongly on the functional, and whose real carriers often hop as small polarons, while in our tests the electrons' masses of 12 semiconductors were 8% off HSE06's."}, "notes": ["A carrier's mass is the harmonic mean over directions.", "The distance to the next band is the least at one k-point, among the states within 0.1 eV of the edge.", "The remaining notes are on the crystal's structure and ground state.", "The gap in r²SCAN is typically 20 to 30% too narrow, by our tests."], "caution": "Some of these results are doubtful; see the notes after them.", "values": {"electron_mass_mₑ": 0.78, "electron_masses_by_direction_mₑ": {"in the ab plane": 1.1, "along c": 0.48}, "electron_density_of_states_mass_mₑ": 0.81, "effective_density_of_conduction_states_at_300_K_per_cm3": 1.8e+19, "conduction_bottom_at": "Γ", "distance_to_the_next_conduction_band_eV": 0.32, "hole_mass_mₑ": 8.1, "hole_masses_by_direction_mₑ": {"in the ab plane": 6.8, "along c": 13}, "hole_density_of_states_mass_mₑ": 11, "effective_density_of_valence_states_at_300_K_per_cm3": 9.7e+20, "valence_top_at": "A", "distance_to_the_next_valence_band_eV": 0.0}, "structure": {"cell": {"a": 8.802, "c": 3.954}, "sites": [["K", "3c", 0.4039, 0, 0], ["Nb", "3c", 0.7538, 0, 0.4809], ["B", "2b", "1/3", "2/3", 0.5172], ["O", "3c", 0.1796, 0, 0.5126], ["O", "3c", 0.7379, 0, 0.0157], ["O", "6d", 0.1879, 0.6847, 0.5177]], "relaxed_in": "r²SCAN", "starting_structure": "a calculated one from the Materials Project"}, "ground_state": {"method": "r²SCAN", "program": "dft", "energy_above_hull_meV_per_atom": 0, "magnetic_order": "none"}, "notes_on_the_results": {"notes": ["HSE06 puts the valence top at L, so the holes' masses may differ from these."]}, "run_times": {"this_property": ["r²SCAN single point with band energies, 5 runs (20 atoms, 54 k-points): from 11 s (bands at 40 k-points) to 32 s (bands at 320 k-points) on 16 vCPUs (AMD EPYC), summing to 1.9 min.", "BoltzTraP2, band interpolation and Boltzmann transport (20 atoms, 8 bands, 398 irreducible k-points): 6 s on 4 vCPUs (AMD EPYC).", "Together these used 31 vCPU-minutes."]}}